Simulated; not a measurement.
{"formula": "Tl2AgCuF8", "space_group": "P-1", "property": "Bader charges", "method": {"name": "r²SCAN+U (U = 3 eV on Cu), with Bader's analysis of the density", "program": "our DFT code", "known_error": "In our tests on over 100 crystals, our DFT code's and VASP's mean charges of an element differed by 0.01 e in the median, and by about 0.3 e at most, in perchlorates, where our DFT code's match a calculation with all the electrons."}, "notes": ["A Bader charge is not an oxidation state: in a salt it's usually smaller, and in an alloy it also counts how the atoms share the space.", "Our own script averages the atoms' charges, and gives any maximum of the density on a bond between two like atoms of a non-metal or metalloid to those atoms.", "Electrons between the atoms, as in an electride, count as an atom's unless the density has a maximum there.", "The values leave out spin–orbit coupling.", "The remaining notes are on the crystal's structure and ground state.", "r²SCAN+U can choose the wrong magnetic order, or give one to a crystal that really has none."], "caution": "The crystal's structure or ground state is in some doubt; see the notes after the results.", "values": {"mean_charges_e": {"Tl": 1.71, "Ag": 0.83, "Cu": 1.4, "F": -0.71}, "mean_basin_volumes_Å3": {"Tl": 17.0, "Ag": 18.9, "Cu": 10.8, "F": 13.5}}, "structure": {"cell": {"a": 4.193, "b": 5.408, "c": 7.588, "alpha": 87.74, "beta": 88.11, "gamma": 86.68}, "sites": [["Tl", "2i", 0.4327, 0.4967, 0.2516], ["Ag", "1a", 0, 0, 0], ["Cu", "1b", 0, 0, 0.5], ["F", "2i", 0.0834, 0.344, 0.7419], ["F", "2i", 0.1409, 0.1485, 0.2873], ["F", "2i", 0.3582, 0.7496, 0.5006], ["F", "2i", 0.4389, 0.7344, 0.988]], "relaxed_in": "r²SCAN+U (U = 3 eV on Cu)", "starting_structure": "a calculated one from the Alexandria database"}, "ground_state": {"method": "r²SCAN+U", "program": "our DFT code", "energy_above_hull_meV_per_atom": 74, "magnetic_order": "antiferromagnetic", "kind_of_order_is_decided_in_this_method": false}, "notes_on_the_results": {"notes": ["The remaining notes are on the crystal's structure and ground state.", "The magnetic order is undecided, since the lowest states are too close to rank with confidence.", "The crystal comes out as a metal with its U, which suits insulators: a U favours moments, and an order of charges or orbitals that would open a gap can be missed."]}, "run_times": {"this_property": ["Our DFT code, r²SCAN+U single point with Bader charges (24 atoms, 280 k-points, spin-polarised): 98 s on 16 vCPUs (Intel Xeon)."]}}